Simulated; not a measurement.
{"formula": "Y2Mg3Au9", "space_group": "C222", "property": "relaxed structure and formation energy", "method": {"name": "r²SCAN", "program": "our DFT code", "known_error": "On alloys and other crystals with few anions or none in our tests, it missed measured formation enthalpies by 0.05 eV per atom and volumes by 1.5% on average. Its competing phases and elements may have used any of our builds. Put on one zero, their energies agreed within 0.13 meV per atom in nine of ten, but about one magnetic run in fifty ended in another state."}, "notes": ["A learned potential took the relaxation's first steps, and DFT finished it. No distortion of lower symmetry was looked for, except any that an order of spins or orbitals brings, so the crystal may be unstable against one.", "The values with spin–orbit coupling rest on a further run, with no atom moved. All the others leave it out. In our tests on six compounds, our DFT code and VASP differed by 0.01 eV per atom on average in the coupling's effect on the formation energy.", "The hull is built from a list of measured and predicted phases of these elements, in the same method. Most of those were relaxed by a learned potential and then loosely by DFT, which in a few left the potential's cell as it was.", "In our tests the cohesive energies of 22 transition metals missed by 0.4 eV per atom on average, and a compound carries its elements' errors in proportion.", "The states at the Fermi level are averaged over about 0.1 eV.", "A label such as Mg1 counts that element's sites, in the structure's order.", "The formation energy is relative to hcp Y (ferromagnetic in r²SCAN, unlike the real metal; the moments lower that metal by about 40 meV per Y atom), hcp Mg and fcc Au.", "Our list of phases has no other structure of this formula, so none was compared."], "structure": {"cell": {"a": 5.432, "b": 9.922, "c": 9.939}, "sites": [["Y", "4k", 0.25, 0.25, 0.7448], ["Mg", "2a", 0, 0, 0], ["Mg", "2b", 0, 0.5, 0], ["Mg", "2c", 0.5, 0, 0.5], ["Au", "2d", 0, 0, 0.5], ["Au", "4k", 0.25, 0.25, 0.0448], ["Au", "4k", 0.25, 0.25, 0.4437], ["Au", "8l", 0.2486, 0.4499, 0.244]], "relaxed_in": "r²SCAN", "before_relaxation": {"source": "a guess, made by putting other elements into a known structure and scaling its cell", "space_group": "C222", "cell": {"a": 5.429, "b": 9.899, "c": 9.922}, "sites": [["Y", "4k", 0.25, 0.25, 0.7473], ["Mg", "2a", 0, 0, 0], ["Mg", "2b", 0, 0.5, 0], ["Mg", "2c", 0.5, 0, 0.5], ["Au", "2d", 0, 0, 0.5], ["Au", "4k", 0.25, 0.25, 0.0546], ["Au", "4k", 0.25, 0.25, 0.4429], ["Au", "8l", 0.2499, 0.444, 0.2494]]}}, "values": {"formation_energy_eV_per_atom": -0.675, "energy_above_hull_meV_per_atom": 20, "cohesive_energy_eV_per_atom": 3.83, "band_gap_eV": 0.0, "states_at_fermi_level_per_eV_per_atom": 0.39, "unenhanced_sommerfeld_coefficient_mJ_per_K2_per_mol_of_atoms": 0.93, "density_g_per_cm3": 12.54, "volume_Å3_per_atom": 19.13, "magnetic_order": "none", "formation_energy_with_spin_orbit_eV_per_atom": -0.691, "band_gap_with_spin_orbit_eV": 0.0, "states_at_fermi_level_with_spin_orbit_per_eV_per_atom": 0.41, "dimensions_of_bonding": 3, "is_polar": false, "nearest_neighbours_Å": {"Mg–Au": 2.72, "Mg–Mg": 2.72, "Au–Au": 2.8, "Y–Au": 2.98}, "neighbours": {"Y": "12 Au at 2.98 to 3.43 Å", "Mg1 and Mg2": "2 Mg at 2.72 Å and 8 Au at 2.82 to 2.86 Å", "Mg3": "10 Au (2 at 2.72, 4 at 2.88 and 4 at 2.92 Å)", "Au1": "2 Mg at 2.72 Å and 8 Au (4 at 2.88 and 4 at 2.93 Å)", "Au2": "4 Au (2 at 2.80 and 2 at 2.86 Å), 4 Mg at 2.86 Å and 3 Y (1 at 2.98 and 2 at 3.43 Å)", "Au3": "6 Au (2 at 2.81, 2 at 2.88 and 2 at 2.94 Å), 2 Mg at 2.88 Å and 3 Y (1 at 2.99 and 2 at 3.30 Å)", "Au4": "5 Au at 2.80 to 2.93 Å, 3 Mg (1 at 2.82, 1 at 2.83 and 1 at 2.92 Å) and 3 Y (1 at 2.98, 1 at 3.36 and 1 at 3.37 Å)"}, "shortest_distances_of_other_pairs_Å": {"Y–Mg": 3.73}, "lowest_mixture_of_other_formulas": [{"formula": "YAu3", "space_group": "Pmmn", "share_of_atoms": 0.571, "formation_energy_eV_per_atom": -0.759, "structure_is_from": "the Materials Project"}, {"formula": "MgAu", "space_group": "Pm-3m", "share_of_atoms": 0.429, "formation_energy_eV_per_atom": -0.61, "structure_is_from": "the Materials Project"}], "energy_above_that_mixture_meV_per_atom": 20}, "notes_on_the_results": {"notes": ["No lower state came from starting with parallel spins."]}, "run_times": {"relaxation_and_ground_state": ["The learned potential PET-MAD, first guess at the structure, which DFT may not use (14 atoms): 13 s on 4 vCPUs (AMD EPYC).", "Our DFT code, r²SCAN single point, 2 runs (14 atoms): 37 s (48 k-points, spin-polarised) and 46 s (144 k-points, light settings) on 4 vCPUs (Intel Xeon).", "Our DFT code, r²SCAN single point, 3 runs (14 atoms): from 10 s (320 k-points) to 28 s (144 k-points, spin-polarised, light settings) on 16 vCPUs, summing to 62 s.", "Our DFT code, r²SCAN relaxation (14 atoms, 180 k-points, 5 steps): 14 s on 16 vCPUs (AMD EPYC).", "Our DFT code, r²SCAN single point with band energies (14 atoms, 180 k-points, bands at 148 k-points): 38 s on 16 vCPUs (Intel Xeon).", "Our DFT code, r²SCAN single point with density of states (14 atoms, 81 k-points, 648-point k-mesh for the density of states): 27 s on 16 vCPUs (Intel Xeon).", "Our DFT code, r²SCAN+SOC single point with density of states (14 atoms, 81 k-points, 648-point k-mesh for the density of states): 52 s on 16 vCPUs (AMD EPYC).", "Together these used 58 vCPU-minutes."]}}